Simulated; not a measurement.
{"formula": "BaZn12", "space_group": "I4/mmm", "property": "electric field gradients and quadrupole couplings", "method": {"name": "r²SCAN", "program": "dft", "known_error": "In our tests on 74 crystals, 83 quadrupole couplings of various elements lay typically 10% from the measured ones, and within 25% four times in five, though small ones can be far off."}, "notes": ["The gradients are for atoms at rest. Vzz is the tensor's principal value of largest size. A coupling is the size of eQVzz/h, for the isotope's tabulated quadrupole moment Q (Stone, IAEA, INDC(NDS)-0833, 2021). A site's number counts its element's sites in the structure's order."], "caution": "Some of these results are doubtful; see the notes after them.", "values": {"sites": {"Ba": {"Vzz_1e21_V_per_m2": 5.34, "asymmetry": 0.0, "isotope": "137Ba", "quadrupole_coupling_size_MHz": 30.5, "highest_NQR_line_MHz": 15.2}, "Zn1": {"Vzz_1e21_V_per_m2": 0.73, "asymmetry": 0.7, "Vzz_axis": "at right angles to c", "isotope": "67Zn", "quadrupole_coupling_size_MHz": 2.14, "highest_NQR_line_MHz": 0.595}, "Zn2": {"Vzz_1e21_V_per_m2": -2.97, "asymmetry": 0.55, "Vzz_axis": "at right angles to c (towards a neighbouring Zn)", "isotope": "67Zn", "quadrupole_coupling_size_MHz": 8.76, "highest_NQR_line_MHz": 2.5}, "Zn3": {"Vzz_1e21_V_per_m2": 1.56, "asymmetry": 0.16, "Vzz_axis": "at right angles to c", "isotope": "67Zn", "quadrupole_coupling_size_MHz": 4.61, "highest_NQR_line_MHz": 1.37}}}, "structure": {"cell": {"a": 9.175, "c": 5.132}, "sites": [["Ba", "2a", 0, 0, 0], ["Zn", "8f", 0.25, 0.25, 0.25], ["Zn", "8i", 0.359, 0, 0], ["Zn", "8j", 0.2573, 0.5, 0]], "relaxed_in": "r²SCAN", "starting_structure": "a guess, made by putting other elements into a structure that a learned potential had relaxed, and scaling its cell"}, "ground_state": {"method": "r²SCAN", "program": "dft", "energy_above_hull_meV_per_atom": 109, "magnetic_order": "none"}, "notes_on_the_results": {"notes": ["At Ba, a coarser mesh of k-points may change the gradient by up to a quarter, or by 0.04 × 10²¹ V/m² where it is small."]}, "run_times": {"this_property": ["r²SCAN single point with electric field gradients (13 atoms, 1,029 k-points): 9 s on 16 vCPUs (AMD EPYC).", "r²SCAN single point with electric field gradients (13 atoms, 500 k-points): 54 s on 4 vCPUs (Intel Xeon).", "Together these used 6.0 vCPU-minutes."]}}